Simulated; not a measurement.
{"formula": "Na2GaCrF8", "space_group": "Cmmm", "property": "orbital make-up of the electronic states", "method": {"name": "r²SCAN+U (U = 1 eV on Cr), with Löwdin's projections of the states", "program": "our DFT code", "known_error": "In our tests on eleven compounds of Cr to Ni, VASP's U, which acts on other orbitals than our DFT code's, gave the d states 1 to 9 points more of the valence edge, in one made the lowest empty state another band's, and moved the d states' centre up by up to 0.4 eV and the anion's p down by up to 0.6 in the five where those were compared, while another choice of orbitals often changes a share by 10 to 60% of itself."}, "notes": ["Our DFT code projects the states on free atoms' orbitals, made orthogonal by Löwdin's method, and our own script averages over energy, so counts and shares are approximate.", "A shell's centre is the mean energy of the middle 80% of its filled states, over all its element's atoms, and its marks are the means around their 10% and 90% points. Its count includes its share of the bonds, so a formally empty shell has one too.", "What a shell has below the lowest energy that is counted, as in the 2s bands of N, O and F, is left out, so its count can be short.", "Energies are from the valence-band top, and states are counted down to −12 eV, or −17 for Ga 4s. A shell may have gaps between its marks, so its centre is a mean and needn't be a level. Weight in a distant band can pull a mark far out, and the centre too.", "The U lowers the filled states of the shell that it acts on and raises the empty ones, so these figures depend on its size.", "The shares of the highest filled and the lowest empty state are means over any states that are degenerate with them. Those within 0.3 eV can differ, since a flatter band nearby can outweigh that state.", "The rest of the states lies in shells that aren't named, such as most elements' outer s, or in no orbital, as between the atoms. Most metals' empty p shells aren't projected on, so their neighbours' counts and shares take in part of that weight.", "The remaining notes are on the crystal's structure and ground state.", "In our tests on five chlorides and bromides, the gap in r²SCAN with a U was up to 1.5 eV too narrow. We have tested no fluoride, whose gap may be several eV too narrow.", "r²SCAN+U can choose the wrong magnetic order, or give one to a crystal that really has none."], "caution": "The crystal's structure or ground state is in some doubt; see the notes after the results.", "structure": {"cell": {"a": 6.852, "b": 7.132, "c": 6.123}, "sites": [["Na", "4k", 0, 0, 0.2495], ["Ga", "2b", 0.5, 0, 0], ["Cr", "2c", 0.5, 0, 0.5], ["F", "4g", 0.2348, 0, 0], ["F", "4h", 0.2279, 0, 0.5], ["F", "8n", 0, 0.3267, 0.2503]], "relaxed_in": "r²SCAN+U (U = 1 eV on Cr)", "starting_structure": "a calculated one from the Alexandria database"}, "values": {"filled_shells": {"Ga 4s": {"electrons_per_atom": 0.4, "centre_eV": -6.87, "lower_mark_eV": -7.0, "upper_mark_eV": -5.8}, "Ga 4p": {"electrons_per_atom": 0.5, "centre_eV": -5.0, "lower_mark_eV": -5.6, "upper_mark_eV": -3.1}, "Cr 3d": {"electrons_per_atom": 3.8, "centre_eV": -2.1, "lower_mark_eV": -5.1, "upper_mark_eV": 0.0}, "F 2p": {"electrons_per_atom": 5.6, "centre_eV": -3.47, "lower_mark_eV": -5.4, "upper_mark_eV": -2.2}}, "shares_within_0.3_eV_of_the_valence_band_top_percent": {"Cr 3d": 63, "F 2p": 33, "the rest": 3}, "shares_within_0.3_eV_of_the_conduction_band_bottom_percent": {"Cr 3d": 76, "F 2p": 17, "Ga 4p": 1, "the rest": 6}, "shares_of_the_highest_filled_state_percent": {"Cr 3d": 63, "F 2p": 36, "the rest": 2}, "shares_of_the_lowest_empty_state_percent": {"Cr 3d": 76, "F 2p": 15, "Ga 4p": 2, "the rest": 7}, "other_spins_edge_below_the_valence_band_top_eV": 1.96, "other_spins_edge_above_the_conduction_band_bottom_eV": 0.88, "top_and_bottom_have_opposite_spins": false}, "ground_state": {"method": "r²SCAN+U", "program": "our DFT code", "energy_above_hull_meV_per_atom": 34, "magnetic_order": "ferromagnetic", "kind_of_order_is_decided_in_this_method": false}, "notes_on_the_results": {"notes": ["The remaining notes are on the crystal's structure and ground state.", "The magnetic order is undecided, since the lowest states are too close to rank with confidence.", "The gap depends on the order: in r²SCAN+U and on the same k-points, another state, with opposed spins and no net moment, has a gap that is 0.11 eV wider."]}, "run_times": {"this_property": ["Our DFT code, r²SCAN+U single point with density of states (12 atoms, 100 k-points, 1,089-point k-mesh for the density of states, spin-polarised): 27 s on 16 vCPUs (Intel Xeon)."]}}